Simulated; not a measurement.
{"formula": "BaSrPdO4", "space_group": "I4mm", "property": "optical response and colour of a metal", "method": {"name": "r²SCAN", "program": "dft", "known_error": "In our tests on 21 metals, its reflectance near 633 nm missed the measured one by 4 percentage points in the median, but by 19 to 28 in copper, TiN and AuAl₂, and in an earlier test by 38 in VN."}, "notes": ["The spectrum is that of independent particles, without local fields or spin–orbit coupling. The free electrons' damping isn't calculated, but taken as 0.1 eV. The transitions between bands are smeared by 0.1 eV, and their lifetimes, which would smooth peaks and dips, are left out.", "A reflectance is a flat surface's at normal incidence, and the colour is that of its mirror reflection in daylight. They and ε are means over polarisations. The film is free-standing and has that mean ε, and the sunlight is AM1.5G. The sphere is far smaller than the wavelength, and a value for a range is a mean over photon energy. The dip is the lowest clear local minimum from 390 to 750 nm, and its place is only rough.", "The lowest plasmon is taken as the first energy at which ε₁ rises through zero with an ε₂ under 2, or under 5 if that zero is sharp. The strongest peak of energy loss can lie far higher."], "structure": {"cell": {"a": 3.997, "c": 12.86}, "sites": [["Ba", "2a", 0, 0, 0], ["Sr", "2a", 0, 0, 0.287], ["Pd", "2a", 0, 0, 0.6434], ["O", "2a", 0, 0, 0.4848], ["O", "2a", 0, 0, 0.8021], ["O", "4b", 0, 0.5, 0.1596]], "relaxed_in": "r²SCAN", "starting_structure": "a calculated one from the Alexandria database"}, "values": {"unscreened_plasma_energy_of_free_electrons_eV": 1.69, "least_unscreened_plasma_energy_over_polarisations_eV": 0.18, "polarisation_of_plasmon_and_onset": "across c", "lowest_plasmon_eV": 2.07, "interband_onset_eV": null, "width_of_clear_window_above_plasmon_eV": 0.0, "reflectance_percent": {"450 nm": 20, "550 nm": 14, "633 nm": 32, "650 nm": 34}, "permittivity_at_633_nm": {"ε1": 2.0, "ε2": 2.7}, "dip_in_reflectance": {"wavelength_nm": 540, "reflectance_percent": 13}, "interband_ε2": {"0.5 eV": 2.2, "0.75 eV": 7.1, "1 eV": 13, "1.25 eV": 4.5, "1.5 eV": 10, "2 eV": 2.4, "3 eV": 5.2, "5 eV": 2.0}, "colour_CIELAB": {"L*": 49, "a*": 22, "b*": -5, "C*": 23}, "sunlight_absorbed_by_an_opaque_piece_percent": 70, "daylight_through_a_10_nm_film_percent": 78, "width_of_hyperbolic_range_eV": 0.14, "absorption_of_a_small_sphere_in_water_um2_per_um3": {"400 to 700 nm": 14, "700 to 1350 nm": 8.9}, "mean_interband_ε2_from_800_to_2500_nm": 7.3}, "ground_state": {"method": "r²SCAN", "program": "dft", "energy_above_hull_meV_per_atom": 63, "magnetic_order": "none"}, "notes_on_the_results": {"notes": ["The free electrons' plasma energy is 1.69 eV (2.1 across c and 0.2 along c). The plasmon is given for light polarised across c, where the crystal conducts best. That polarisation's ε₁ first rises through zero at 0.54 eV, but with an ε₂ of 5.4 that is too damped to count as a plasmon. The lowest zero that is sharp, or has little loss, is the plasmon at 2.07 eV. By axis, the lowest plasmons are: 2.07 eV (a zero at 0.54 eV is too damped) across c and 5.30 eV along c.", "Up to 8 eV, the mean ε₂ of the transitions between bands has 5 peaks, of which the lowest in energy and the most prominent are 13 at 1.0 eV, 10 at 1.5 eV, 7.2 at 3.4 eV and 7.3 at 4.8 eV. For light polarised across c, the ε₂ of the transitions between bands is already over 1 at 0.3 eV, the lowest energy that is looked at, so no onset is given. It is over 1 at the plasmon, so no clear window, in which it would stay under 1, opens there.", "At 633 nm, by axis, ε is −1.2 + 3.1i across c and 8.4 + 2.0i along c. Depending on the polarisation, it reflects 35% across c and 24% along c, a contrast of 11 points.", "Between 0.5 and 5 eV, a small sphere of it in water absorbs with its most prominent peak at 1.93 eV, where its cross-section for each volume is 30 μm² per μm³ and ε is −1.4 + 3.5i for the polarisation that absorbs most. By 5 eV that cross-section has risen further, to 88. The sphere's plasmon needs ε₁ near −3.5 and a small ε₂.", "From 0.3 eV, the lowest energy that is looked at, to 0.44 eV the crystal is hyperbolic: ε₁ is negative for one polarisation and positive for another, and in both larger in size than ε₂. The loss matters least at 0.30 eV, where ε is −30 + 20i across c and 7.4 + 0.57i along c. Its upper end is set by the negative ε₁, and just beyond it ε is −7.3 + 7.8i across c."]}, "run_times": {"this_property": ["r²SCAN single point with independent-particle optics (7 atoms, 576 k-points, 79 bands, k·p interpolation between the k-points): 62 s on 4 vCPUs (Intel Xeon)."]}}